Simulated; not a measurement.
{"formula": "Bi2Te3", "space_group": "C2/m", "property": "Bader charges", "method": {"name": "r²SCAN+rVV10, with Bader's analysis of the density", "program": "our DFT code", "known_error": "In our tests on over 100 crystals, our DFT code's and VASP's mean charges of an element differed by 0.01 e in the median, and by about 0.3 e at most, in perchlorates, where our DFT code's match a calculation with all the electrons."}, "notes": ["Sites are numbered by element in the order of the structure's list, and are given only where an element's atoms differ by 0.05 e or more.", "A Bader charge is not an oxidation state: in a salt it's usually smaller, and in an alloy it also counts how the atoms share the space.", "Our own script averages the atoms' charges, and gives any maximum of the density on a bond between two like atoms of a non-metal or metalloid to those atoms.", "The values leave out spin–orbit coupling.", "The remaining notes are on the crystal's structure and ground state.", "Without spin–orbit coupling, the gap in r²SCAN+rVV10 of a compound of Pb, Bi or Po can be far wider than the real one, as it is in PbTe and Bi₂Te₃.", "With spin–orbit coupling a gap in r²SCAN+rVV10 is usually too narrow, so it needn't be nearer the real one than the gap without."], "values": {"mean_charges_e": {"Bi": 0.71, "Te": -0.47}, "charges_of_unlike_sites_e": {"Bi1": 0.68, "Bi2": 0.75, "Te1": -0.4, "Te2": -0.58, "Te3": -0.44}, "mean_basin_volumes_Å3": {"Bi": 28.5, "Te": 38.8}}, "structure": {"cell": {"a": 15.744, "b": 4.322, "c": 10.213, "beta": 94.43}, "sites": [["Bi", "4i", 0.0222, 0, 0.2892], ["Bi", "4i", 0.232, 0, 0.6937], ["Te", "4i", 0.1734, 0, 0.1362], ["Te", "4i", 0.3641, 0, 0.5046], ["Te", "4i", 0.4287, 0, 0.1385]], "relaxed_in": "r²SCAN+rVV10", "starting_structure": "a calculated one from the Materials Cloud three-dimensional crystals database, as copied in the data set Massive Atomic Diversity"}, "ground_state": {"method": "r²SCAN+rVV10", "program": "our DFT code", "energy_above_hull_meV_per_atom": 66, "magnetic_order": "none"}, "notes_on_the_results": {"notes": ["The remaining notes are on the crystal's structure and ground state.", "The crystal lies 66 meV per atom above another structure of this formula, a measured one (COD 9012064) in space group R-3m."]}, "run_times": {"this_property": ["Our DFT code, r²SCAN+rVV10 single point with Bader charges (10 atoms, 120 k-points): 17 s on 16 vCPUs (Intel Xeon)."]}}